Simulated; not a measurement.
{"formula": "YAgSnTe3", "space_group": "Cmcm", "property": "Bader charges", "method": {"name": "r²SCAN+rVV10, with Bader's analysis of the density", "program": "our DFT code", "known_error": "In our tests on over 100 crystals, our DFT code's and VASP's mean charges of an element differed by 0.01 e in the median, and by about 0.3 e at most, in perchlorates, where our DFT code's match a calculation with all the electrons."}, "notes": ["A Bader charge is not an oxidation state: in a salt it's usually smaller, and in an alloy it also counts how the atoms share the space.", "Our own script averages the atoms' charges, and gives any maximum of the density on a bond between two like atoms of a non-metal or metalloid to those atoms.", "The values leave out spin–orbit coupling.", "The remaining notes are on the crystal's structure and ground state.", "r²SCAN+rVV10 puts Cu's and Ag's filled d levels too high, so such a compound's gap is typically 0.6 to 1.1 eV too narrow, and can close."], "structure": {"cell": {"a": 4.31, "b": 14.525, "c": 11.168}, "sites": [["Ag", "4c", 0, 0.4746, 0.25], ["Y", "4a", 0, 0, 0], ["Sn", "4c", 0, 0.7681, 0.25], ["Te", "4c", 0, 0.098, 0.25], ["Te", "8f", 0, 0.3532, 0.0584]], "relaxed_in": "r²SCAN+rVV10", "starting_structure": "a calculated one from the Open Quantum Materials Database"}, "values": {"mean_charges_e": {"Ag": -0.05, "Y": 1.83, "Sn": 0.82, "Te": -0.87}, "mean_basin_volumes_Å3": {"Ag": 21.5, "Y": 16.4, "Sn": 25.7, "Te": 37.1}}, "ground_state": {"method": "r²SCAN+rVV10", "program": "our DFT code", "energy_above_hull_meV_per_atom": 54, "magnetic_order": "none"}, "run_times": {"this_property": ["Our DFT code, r²SCAN+rVV10 single point with Bader charges (12 atoms, 120 k-points): 47 s on 4 vCPUs (Intel Xeon)."]}}